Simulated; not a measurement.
{"material": "amorphous Sc₀.₆Ti₀.₄O₁.₂₄N₀.₃₁ on GaN", "family": "amorphous insulators on GaN and silicon carbide", "design": {"channel": "GaN", "host": "Sc", "guest": "Ti", "share": 0.4, "nitrogen": 0.2}, "what": "one periodic stack of amorphous Sc₀.₆Ti₀.₄O₁.₂₄N₀.₃₁ and GaN(0001), with two interfaces", "formula": "Ga120Sc27Ti18H18N135O63", "method": "Quenched from the melt with the learned potential PET-MAD, and partly relaxed in r²SCAN with the channel's inner planes held. The barriers use this stack's line-up, HSE06 edges for the channel, and dielectric-dependent PBE0 edges for the vibrating glass. The channel is two mirrored halves, whose backs are capped with hydrogen and face each other across a gap.", "check_against_measurements": {"summary": "Barriers for holes were compared with 18 photoemission values from three groups, mostly of simple oxides on GaN. A change of insulator within one group's values was 0.63 eV off, against 1.03 eV for predicting no change, but among the metal oxides alone it was hardly better than predicting no change. Barriers for electrons failed the same check (1.6 eV off, no better than no change), and oxynitrides, the interface's own dipole and the other properties are unchecked.", "properties": {"barrier for holes": {"bar": "missed, with an error in a change of 0.63 eV, where 0.5 was allowed and predicting no change gives 1.03", "least_change_taken_as_resolved": "0.65 eV"}}, "failed": {"barrier for electrons": "an error in a change of 1.63 eV, against a bar of 0.50 and 1.60 for predicting no change"}}, "known_limit": "Against 12 measured cases on GaN and SiC, ten of this method's conduction edges were within about 0.8 eV, as often high as low. MgO's was about 3 eV too low, and that of an oxide of Al and Ti 1.5 eV too high. So a change in the barrier for electrons between insulators was no better than predicting none.", "caveats": ["By our own rule, a cell is partly crystallised if its cations' strongest Bragg peak is over half a perfect crystal's. Glassy ones have 0.15 to 0.4 of it, and some lie between.", "The hybrid's gaps of these glasses can miss those of real films by about 2 eV either way. Silica's is 9.9 eV against a measured 8.9 (Afanas'ev and Stesmans, 2000), and MgO's barriers on GaN are 2.3 eV for holes and 0.1 for electrons, against a measured 1.2 and 2.8 (Supardan and colleagues, 2019)."], "quench_ps": 13.8, "partly_crystallised": false, "strongest_bragg_peak_of_the_cations": 0.443, "barriers_ev": {"electrons": 1.01, "holes": -0.148}, "r2scan_gap_at_one_k_point_ev": 1.68, "largest_force_left_ev_angstrom": 0.107, "structure_from_learned_potential": {"lattice_angstrom": [[9.567, 5.524, 0.0], [-9.567, 5.524, 0.0], [0.0, 0.0, 45.441]], "sites_fractional": [["Ga", 0.0045, 0.5012, 0.6169], ["Ga", 0.1735, 0.8349, 0.6177], ["Ga", 0.0081, 0.0034, 0.6172], ["Ga", 0.1719, 0.3314, 0.6161], ["Ga", 0.3405, 0.6684, 0.6162], ["Ga", 0.3387, 0.1686, 0.6176], ["Ga", 0.5074, 0.5004, 0.6185], ["Ga", 0.6751, 0.8346, 0.6174], ["Ga", 0.5056, 0.0011, 0.6177], ["Ga", 0.6726, 0.3357, 0.6164], ["Ga", 0.8399, 0.6659, 0.6171], ["Ga", 0.8391, 0.167, 0.617], ["N", 0.1724, 0.6676, 0.6032], ["N", 0.3397, 0.0022, 0.6037], ["N", 0.1735, 0.1666, 0.6023], ["N", 0.3394, 0.501, 0.6033], ["N", 0.5076, 0.8358, 0.6038], ["N", 0.5048, 0.3331, 0.6033], ["N", 0.6732, 0.668, 0.6033], ["N", 0.8395, 0.0006, 0.603], ["N", 0.6711, 0.1675, 0.6035], ["N", 0.8381, 0.4999, 0.6025], ["N", 0.0061, 0.8345, 0.6042], ["N", 0.0053, 0.3346, 0.6037], ["Ga", 0.1674, 0.6669, 0.5602], ["Ga", 0.3342, 0.0005, 0.5605], ["Ga", 0.1676, 0.1664, 0.5598], ["Ga", 0.3344, 0.5002, 0.5603], ["Ga", 0.5013, 0.8339, 0.5603], ["Ga", 0.5002, 0.3333, 0.5603], ["Ga", 0.6673, 0.6667, 0.5605], ["Ga", 0.834, 0.9999, 0.5602], ["Ga", 0.6671, 0.1667, 0.5603], ["Ga", 0.8338, 0.5001, 0.5599], ["Ga", 0.0008, 0.8336, 0.5606], ["Ga", 0.0006, 0.3335, 0.5603], ["N", 0.0, 0.5, 0.5462], ["N", 0.1667, 0.8333, 0.5462], ["N", 0.0, 0.0, 0.5462], ["N", 0.1667, 0.3333, 0.5462], ["N", 0.3333, 0.6667, 0.5462], ["N", 0.3333, 0.1667, 0.5462], ["N", 0.5, 0.5, 0.5462], ["N", 0.6667, 0.8333, 0.5462], ["N", 0.5, 0.0, 0.5462], ["N", 0.6667, 0.3333, 0.5462], ["N", 0.8333, 0.6667, 0.5462], ["N", 0.8333, 0.1667, 0.5462], ["Ga", 0.0, 0.5, 0.5031], ["Ga", 0.1667, 0.8333, 0.5031], ["Ga", 0.0, 0.0, 0.5031], ["Ga", 0.1667, 0.3333, 0.5031], ["Ga", 0.3333, 0.6667, 0.5031], ["Ga", 0.3333, 0.1667, 0.5031], ["Ga", 0.5, 0.5, 0.5031], ["Ga", 0.6667, 0.8333, 0.5031], ["Ga", 0.5, 0.0, 0.5031], ["Ga", 0.6667, 0.3333, 0.5031], ["Ga", 0.8333, 0.6667, 0.5031], ["Ga", 0.8333, 0.1667, 0.5031], ["N", 0.1667, 0.6667, 0.4891], ["N", 0.3333, 1.0, 0.4891], ["N", 0.1667, 0.1667, 0.4891], ["N", 0.3333, 0.5, 0.4891], ["N", 0.5, 0.8333, 0.4891], ["N", 0.5, 0.3333, 0.4891], ["N", 0.6667, 0.6667, 0.4891], ["N", 0.8333, 1.0, 0.4891], ["N", 0.6667, 0.1667, 0.4891], ["N", 0.8333, 0.5, 0.4891], ["N", 0.0, 0.8333, 0.4891], ["N", 1.0, 0.3333, 0.4891], ["Ga", 0.1667, 0.6667, 0.446], ["Ga", 0.3333, 1.0, 0.446], ["Ga", 0.1667, 0.1667, 0.446], ["Ga", 0.3333, 0.5, 0.446], ["Ga", 0.5, 0.8333, 0.446], ["Ga", 0.5, 0.3333, 0.446], ["Ga", 0.6667, 0.6667, 0.446], ["Ga", 0.8333, 1.0, 0.446], ["Ga", 0.6667, 0.1667, 0.446], ["Ga", 0.8333, 0.5, 0.446], ["Ga", 0.0, 0.8333, 0.446], ["Ga", 1.0, 0.3333, 0.446], ["N", 0.0, 0.5, 0.4319], ["N", 0.1667, 0.8333, 0.4319], ["N", 0.0, 0.0, 0.4319], ["N", 0.1667, 0.3333, 0.4319], ["N", 0.3333, 0.6667, 0.4319], ["N", 0.3333, 0.1667, 0.4319], ["N", 0.5, 0.5, 0.4319], ["N", 0.6667, 0.8333, 0.4319], ["N", 0.5, 0.0, 0.4319], ["N", 0.6667, 0.3333, 0.4319], ["N", 0.8333, 0.6667, 0.4319], ["N", 0.8333, 0.1667, 0.4319], ["Ga", 0.0, 0.5, 0.3888], ["Ga", 0.1667, 0.8333, 0.3888], ["Ga", 0.0, 0.0, 0.3888], ["Ga", 0.1667, 0.3333, 0.3888], ["Ga", 0.3333, 0.6667, 0.3888], ["Ga", 0.3333, 0.1667, 0.3888], ["Ga", 0.5, 0.5, 0.3888], ["Ga", 0.6667, 0.8333, 0.3888], ["Ga", 0.5, 0.0, 0.3888], ["Ga", 0.6667, 0.3333, 0.3888], ["Ga", 0.8333, 0.6667, 0.3888], ["Ga", 0.8333, 0.1667, 0.3888], ["N", 0.1667, 0.6667, 0.3747], ["N", 0.3333, 1.0, 0.3747], ["N", 0.1667, 0.1667, 0.3747], ["N", 0.3333, 0.5, 0.3747], ["N", 0.5, 0.8333, 0.3747], ["N", 0.5, 0.3333, 0.3747], ["N", 0.6667, 0.6667, 0.3747], ["N", 0.8333, 1.0, 0.3747], ["N", 0.6667, 0.1667, 0.3747], ["N", 0.8333, 0.5, 0.3747], ["N", 0.0, 0.8333, 0.3747], ["N", 1.0, 0.3333, 0.3747], ["H", 0.3333, 1.0, 0.3523], ["H", 0.1667, 0.1667, 0.3523], ["H", 0.3333, 0.5, 0.3523], ["H", 0.5, 0.8333, 0.3523], ["H", 0.6667, 0.6667, 0.3523], ["H", 0.6667, 0.1667, 0.3523], ["H", 0.8333, 0.5, 0.3523], ["H", 0.0, 0.8333, 0.3523], ["H", 1.0, 0.3333, 0.3523], ["Ga", 0.9926, 0.4983, 0.0005], ["Ga", 0.1635, 0.8372, 0.9993], ["Ga", 0.9934, 0.0003, 0.0074], ["Ga", 0.1622, 0.3328, 0.9972], ["Ga", 0.3244, 0.667, 1.0], ["Ga", 0.328, 0.1704, 0.9974], ["Ga", 0.4948, 0.5022, 0.0004], ["Ga", 0.6585, 0.8319, 0.9966], ["Ga", 0.4957, 0.9999, 0.0075], ["Ga", 0.658, 0.3364, 0.0003], ["Ga", 0.8247, 0.667, 0.998], ["Ga", 0.8275, 0.1618, 0.9999], ["N", 0.1581, 0.6683, 0.0141], ["N", 0.3294, 0.004, 0.0139], ["N", 0.1618, 0.1675, 0.0139], ["N", 0.3261, 0.5, 0.0138], ["N", 0.493, 0.8317, 0.0145], ["N", 0.4912, 0.3334, 0.0148], ["N", 0.6617, 0.6687, 0.0139], ["N", 0.8242, 0.9952, 0.0151], ["N", 0.6628, 0.1692, 0.0138], ["N", 0.8277, 0.5019, 0.0138], ["N", 0.9947, 0.8324, 0.0135], ["N", 0.995, 0.3321, 0.0139], ["Ga", 0.1657, 0.6665, 0.057], ["Ga", 0.3313, 0.0009, 0.0577], ["Ga", 0.1682, 0.1691, 0.0574], ["Ga", 0.3324, 0.4996, 0.0567], ["Ga", 0.4996, 0.8311, 0.0577], ["Ga", 0.4989, 0.3337, 0.0571], ["Ga", 0.6663, 0.6669, 0.0565], ["Ga", 0.8303, 0.9989, 0.058], ["Ga", 0.6681, 0.169, 0.0578], ["Ga", 0.8329, 0.5007, 0.0568], ["Ga", 0.9989, 0.831, 0.0575], ["Ga", 0.0005, 0.3336, 0.0567], ["N", 0.0, 0.5, 0.0712], ["N", 0.1667, 0.8333, 0.0712], ["N", 0.0, 0.0, 0.0712], ["N", 0.1667, 0.3333, 0.0712], ["N", 0.3333, 0.6667, 0.0712], ["N", 0.3333, 0.1667, 0.0712], ["N", 0.5, 0.5, 0.0712], ["N", 0.6667, 0.8333, 0.0712], ["N", 0.5, 0.0, 0.0712], ["N", 0.6667, 0.3333, 0.0712], ["N", 0.8333, 0.6667, 0.0712], ["N", 0.8333, 0.1667, 0.0712], ["Ga", 0.0, 0.5, 0.1143], ["Ga", 0.1667, 0.8333, 0.1143], ["Ga", 0.0, 0.0, 0.1143], ["Ga", 0.1667, 0.3333, 0.1143], ["Ga", 0.3333, 0.6667, 0.1143], ["Ga", 0.3333, 0.1667, 0.1143], ["Ga", 0.5, 0.5, 0.1143], ["Ga", 0.6667, 0.8333, 0.1143], ["Ga", 0.5, 0.0, 0.1143], ["Ga", 0.6667, 0.3333, 0.1143], ["Ga", 0.8333, 0.6667, 0.1143], ["Ga", 0.8333, 0.1667, 0.1143], ["N", 0.1667, 0.6667, 0.1284], ["N", 0.3333, 1.0, 0.1284], ["N", 0.1667, 0.1667, 0.1284], ["N", 0.3333, 0.5, 0.1284], ["N", 0.5, 0.8333, 0.1284], ["N", 0.5, 0.3333, 0.1284], ["N", 0.6667, 0.6667, 0.1284], ["N", 0.8333, 1.0, 0.1284], ["N", 0.6667, 0.1667, 0.1284], ["N", 0.8333, 0.5, 0.1284], ["N", 0.0, 0.8333, 0.1284], ["N", 1.0, 0.3333, 0.1284], ["Ga", 0.1667, 0.6667, 0.1715], ["Ga", 0.3333, 1.0, 0.1715], ["Ga", 0.1667, 0.1667, 0.1715], ["Ga", 0.3333, 0.5, 0.1715], ["Ga", 0.5, 0.8333, 0.1715], ["Ga", 0.5, 0.3333, 0.1715], ["Ga", 0.6667, 0.6667, 0.1715], ["Ga", 0.8333, 1.0, 0.1715], ["Ga", 0.6667, 0.1667, 0.1715], ["Ga", 0.8333, 0.5, 0.1715], ["Ga", 0.0, 0.8333, 0.1715], ["Ga", 1.0, 0.3333, 0.1715], ["N", 0.0, 0.5, 0.1856], ["N", 0.1667, 0.8333, 0.1856], ["N", 0.0, 0.0, 0.1856], ["N", 0.1667, 0.3333, 0.1856], ["N", 0.3333, 0.6667, 0.1856], ["N", 0.3333, 0.1667, 0.1856], ["N", 0.5, 0.5, 0.1856], ["N", 0.6667, 0.8333, 0.1856], ["N", 0.5, 0.0, 0.1856], ["N", 0.6667, 0.3333, 0.1856], ["N", 0.8333, 0.6667, 0.1856], ["N", 0.8333, 0.1667, 0.1856], ["Ga", 0.0, 0.5, 0.2286], ["Ga", 0.1667, 0.8333, 0.2286], ["Ga", 0.0, 0.0, 0.2286], ["Ga", 0.1667, 0.3333, 0.2286], ["Ga", 0.3333, 0.6667, 0.2286], ["Ga", 0.3333, 0.1667, 0.2286], ["Ga", 0.5, 0.5, 0.2286], ["Ga", 0.6667, 0.8333, 0.2286], ["Ga", 0.5, 0.0, 0.2286], ["Ga", 0.6667, 0.3333, 0.2286], ["Ga", 0.8333, 0.6667, 0.2286], ["Ga", 0.8333, 0.1667, 0.2286], ["N", 0.1667, 0.6667, 0.2427], ["N", 0.3333, 1.0, 0.2427], ["N", 0.1667, 0.1667, 0.2427], ["N", 0.3333, 0.5, 0.2427], ["N", 0.5, 0.8333, 0.2427], ["N", 0.5, 0.3333, 0.2427], ["N", 0.6667, 0.6667, 0.2427], ["N", 0.8333, 1.0, 0.2427], ["N", 0.6667, 0.1667, 0.2427], ["N", 0.8333, 0.5, 0.2427], ["N", 0.0, 0.8333, 0.2427], ["N", 1.0, 0.3333, 0.2427], ["H", 0.3333, 1.0, 0.2652], ["H", 0.1667, 0.1667, 0.2652], ["H", 0.3333, 0.5, 0.2652], ["H", 0.5, 0.8333, 0.2652], ["H", 0.6667, 0.6667, 0.2652], ["H", 0.6667, 0.1667, 0.2652], ["H", 0.8333, 0.5, 0.2652], ["H", 0.0, 0.8333, 0.2652], ["H", 1.0, 0.3333, 0.2652], ["O", 0.4606, 0.1376, 0.8577], ["O", 0.6228, 0.0455, 0.8964], ["O", 0.5084, 0.171, 0.7082], ["Ti", 0.916, 0.3599, 0.7886], ["Sc", 0.6609, 0.6891, 0.9324], ["Ti", 0.9216, 0.0781, 0.806], ["O", 0.5091, 0.7472, 0.7582], ["O", 0.1931, 0.6603, 0.7562], ["Sc", 0.3843, 0.8257, 0.7533], ["O", 0.0031, 0.522, 0.6576], ["O", 0.6466, 0.6557, 0.8557], ["O", 0.7739, 0.865, 0.9034], ["Sc", 0.499, 0.1907, 0.7567], ["Sc", 0.1343, 0.8505, 0.8675], ["N", 0.4112, 0.3372, 0.832], ["O", 0.9934, 0.9758, 0.789], ["O", 0.6861, 0.3397, 0.6586], ["Sc", 0.8525, 0.5679, 0.849], ["Ti", 0.2745, 0.1539, 0.8572], ["N", 0.3265, 0.183, 0.9564], ["O", 0.9207, 0.7638, 0.8682], ["O", 0.3003, 0.8233, 0.8513], ["O", 0.9712, 0.5975, 0.9049], ["N", 0.3196, 0.3302, 0.7067], ["Sc", 0.5078, 0.3378, 0.6853], ["O", 0.0061, 0.6555, 0.7063], ["O", 0.6385, 0.5036, 0.9126], ["Sc", 0.7217, 0.992, 0.9278], ["Sc", 0.0319, 0.5145, 0.7336], ["Sc", 0.8097, 0.1764, 0.7384], ["O", 0.8368, 0.6446, 0.6579], ["O", 0.0245, 0.0326, 0.6574], ["O", 0.6931, 0.3647, 0.8623], ["Ti", 0.4765, 0.3347, 0.9379], ["N", 0.1509, 0.3327, 0.9556], ["O", 0.9961, 0.2704, 0.9061], ["Sc", 0.1451, 0.682, 0.9365], ["Sc", 0.1825, 0.6701, 0.6794], ["Sc", 0.3465, 0.4991, 0.6785], ["N", 0.6991, 0.0083, 0.7088], ["O", 0.6378, 0.3582, 0.9609], ["N", 0.8326, 0.1461, 0.9594], ["Sc", 0.7151, 0.8548, 0.7474], ["Ti", 0.5668, 0.3127, 0.8304], ["Sc", 0.3247, 0.5208, 0.9367], ["N", 0.8544, 0.2162, 0.8153], ["O", 0.2554, 0.8266, 0.9053], ["N", 0.7826, 0.0303, 0.7737], ["O", 0.9777, 0.486, 0.9587], ["Ti", 0.1715, 0.3465, 0.7296], ["N", 0.5177, 0.4986, 0.6594], ["N", 0.1949, 0.0485, 0.8933], ["O", 0.8271, 0.1519, 0.6573], ["Ti", 0.6207, 0.2018, 0.8897], ["Ti", 0.8402, 0.4962, 0.6814], ["O", 0.797, 0.3293, 0.9109], ["O", 0.4666, 0.652, 0.9038], ["Sc", 0.3343, 0.7033, 0.8816], ["O", 0.9396, 0.5485, 0.7725], ["O", 0.697, 0.5019, 0.7045], ["O", 0.037, 0.1722, 0.7081], ["O", 0.5143, 0.0039, 0.6596], ["Ti", 0.9811, 0.4379, 0.894], ["Ti", 0.3086, 0.296, 0.7915], ["O", 0.8418, 0.3515, 0.7062], ["Sc", 0.6842, 0.1693, 0.6814], ["Ti", 0.3908, 0.9736, 0.8273], ["Ti", 0.1802, 0.1778, 0.6824], ["Sc", 0.685, 0.6618, 0.681], ["O", 0.4841, 0.5056, 0.9591], ["O", 0.5249, 0.3902, 0.7647], ["O", 0.0291, 0.6965, 0.8261], ["O", 0.1054, 0.5037, 0.8059], ["O", 0.1791, 0.547, 0.9077], ["O", 0.814, 0.6673, 0.9575], ["Ti", 0.7934, 0.8224, 0.865], ["Ti", 0.6676, 0.0964, 0.7943], ["O", 0.3489, 0.6725, 0.658], ["Ti", 0.9749, 0.3077, 0.9455], ["O", 0.3422, 0.1667, 0.6597], ["O", 0.8592, 0.8473, 0.7113], ["O", 0.9869, 0.4487, 0.8563], ["O", 0.4905, 0.1894, 0.9153], ["Sc", 0.4603, 0.5088, 0.8717], ["O", 0.0666, 0.8374, 0.7549], ["N", 0.6391, 0.8321, 0.9565], ["O", 0.7224, 0.4849, 0.814], ["O", 0.1682, 0.248, 0.8656], ["O", 0.5255, 0.6641, 0.7055], ["O", 0.1947, 0.3213, 0.6562], ["O", 0.3133, 0.5468, 0.8541], ["O", 0.5484, 0.9646, 0.822], ["Sc", 0.7319, 0.5123, 0.7707], ["O", 0.2039, 0.8384, 0.6578], ["O", 0.524, 0.1709, 0.8035], ["O", 0.5298, 0.0244, 0.7605], ["N", 0.1854, 0.4945, 0.7091], ["O", 0.1702, 0.9972, 0.7036], ["O", 0.1763, 0.8541, 0.9592], ["Sc", 0.4921, 0.5577, 0.7465], ["O", 0.2745, 0.8661, 0.7924], ["Ti", 0.1109, 0.6621, 0.7936], ["Sc", 0.2952, 0.0139, 0.9272], ["Sc", 0.1337, 0.3844, 0.839], ["Ti", 0.0222, 0.8367, 0.7181], ["O", 0.3535, 0.8363, 0.7069], ["Sc", 0.157, 0.2141, 0.9095], ["Ti", 0.1541, 0.97, 0.7888], ["O", 0.6885, 0.8376, 0.6592], ["O", 0.6979, 0.6663, 0.7586], ["O", 0.8487, 0.9664, 0.8386], ["O", 0.3569, 0.3703, 0.909], ["O", 0.005, 0.3302, 0.7543], ["O", 0.2949, 0.6598, 0.9601], ["Sc", 0.7943, 0.4994, 0.9332], ["Sc", 0.8612, 0.0152, 0.6822], ["N", 0.2061, 0.0042, 0.8319], ["Sc", 0.5272, 0.8414, 0.6859], ["Sc", 0.3436, 0.0002, 0.6846], ["O", 0.1285, 0.245, 0.807], ["N", 0.2857, 0.1384, 0.7728], ["O", 0.2976, 0.4198, 0.7638], ["N", 0.7413, 0.2798, 0.7682]]}, "structure_after_r2scan": {"lattice_angstrom": [[9.567, 5.524, 0.0], [-9.567, 5.524, 0.0], [0.0, 0.0, 45.441]], "sites_fractional": [["Ga", 0.0047, 0.5009, 0.6171], ["Ga", 0.1741, 0.8346, 0.618], ["Ga", 0.0088, 0.0036, 0.6171], ["Ga", 0.1729, 0.3313, 0.6163], ["Ga", 0.3407, 0.6678, 0.6164], ["Ga", 0.3392, 0.1681, 0.6178], ["Ga", 0.5079, 0.5002, 0.6186], ["Ga", 0.6757, 0.8344, 0.6175], ["Ga", 0.506, 0.0007, 0.618], ["Ga", 0.6731, 0.3353, 0.6167], ["Ga", 0.8403, 0.6654, 0.6173], ["Ga", 0.8394, 0.1666, 0.6171], ["N", 0.1727, 0.6673, 0.6033], ["N", 0.3402, 0.0018, 0.6038], ["N", 0.1747, 0.1668, 0.6023], ["N", 0.3398, 0.5009, 0.6033], ["N", 0.508, 0.8356, 0.6039], ["N", 0.5054, 0.3325, 0.6034], ["N", 0.6741, 0.6681, 0.6034], ["N", 0.8401, 0.0006, 0.603], ["N", 0.6715, 0.1673, 0.6036], ["N", 0.8385, 0.4995, 0.6026], ["N", 0.0067, 0.8343, 0.6042], ["N", 0.006, 0.3344, 0.6038], ["Ga", 0.1673, 0.6668, 0.5604], ["Ga", 0.3343, 0.0006, 0.5607], ["Ga", 0.1678, 0.1665, 0.56], ["Ga", 0.3345, 0.5001, 0.5605], ["Ga", 0.5013, 0.834, 0.5606], ["Ga", 0.5003, 0.3332, 0.5606], ["Ga", 0.6674, 0.6667, 0.5606], ["Ga", 0.8341, 0.9998, 0.5604], ["Ga", 0.667, 0.1667, 0.5606], ["Ga", 0.8338, 0.5, 0.5601], ["Ga", 0.0008, 0.8335, 0.5608], ["Ga", 0.0008, 0.3336, 0.5606], ["N", 0.0, 0.5, 0.5462], ["N", 0.1667, 0.8333, 0.5462], ["N", 0.0, 0.0, 0.5462], ["N", 0.1667, 0.3333, 0.5462], ["N", 0.3333, 0.6667, 0.5462], ["N", 0.3333, 0.1667, 0.5462], ["N", 0.5, 0.5, 0.5462], ["N", 0.6667, 0.8333, 0.5462], ["N", 0.5, 0.0, 0.5462], ["N", 0.6667, 0.3333, 0.5462], ["N", 0.8333, 0.6667, 0.5462], ["N", 0.8333, 0.1667, 0.5462], ["Ga", 0.0, 0.5, 0.5031], ["Ga", 0.1667, 0.8333, 0.5031], ["Ga", 0.0, 0.0, 0.5031], ["Ga", 0.1667, 0.3333, 0.5031], ["Ga", 0.3333, 0.6667, 0.5031], ["Ga", 0.3333, 0.1667, 0.5031], ["Ga", 0.5, 0.5, 0.5031], ["Ga", 0.6667, 0.8333, 0.5031], ["Ga", 0.5, 0.0, 0.5031], ["Ga", 0.6667, 0.3333, 0.5031], ["Ga", 0.8333, 0.6667, 0.5031], ["Ga", 0.8333, 0.1667, 0.5031], ["N", 0.1667, 0.6667, 0.4891], ["N", 0.3333, 1.0, 0.4891], ["N", 0.1667, 0.1667, 0.4891], ["N", 0.3333, 0.5, 0.4891], ["N", 0.5, 0.8333, 0.4891], ["N", 0.5, 0.3333, 0.4891], ["N", 0.6667, 0.6667, 0.4891], ["N", 0.8333, 1.0, 0.4891], ["N", 0.6667, 0.1667, 0.4891], ["N", 0.8333, 0.5, 0.4891], ["N", 0.0, 0.8333, 0.4891], ["N", 1.0, 0.3333, 0.4891], ["Ga", 0.1667, 0.6667, 0.446], ["Ga", 0.3333, 1.0, 0.446], ["Ga", 0.1667, 0.1667, 0.446], ["Ga", 0.3333, 0.5, 0.446], ["Ga", 0.5, 0.8333, 0.446], ["Ga", 0.5, 0.3333, 0.446], ["Ga", 0.6667, 0.6667, 0.446], ["Ga", 0.8333, 1.0, 0.446], ["Ga", 0.6667, 0.1667, 0.446], ["Ga", 0.8333, 0.5, 0.446], ["Ga", 0.0, 0.8333, 0.446], ["Ga", 1.0, 0.3333, 0.446], ["N", 0.0, 0.5, 0.4319], ["N", 0.1667, 0.8333, 0.4319], ["N", 0.0, 0.0, 0.4319], ["N", 0.1667, 0.3333, 0.4319], ["N", 0.3333, 0.6667, 0.4319], ["N", 0.3333, 0.1667, 0.4319], ["N", 0.5, 0.5, 0.4319], ["N", 0.6667, 0.8333, 0.4319], ["N", 0.5, 0.0, 0.4319], ["N", 0.6667, 0.3333, 0.4319], ["N", 0.8333, 0.6667, 0.4319], ["N", 0.8333, 0.1667, 0.4319], ["Ga", 0.0, 0.5, 0.3888], ["Ga", 0.1667, 0.8333, 0.3888], ["Ga", 0.0, 0.0, 0.3888], ["Ga", 0.1667, 0.3333, 0.3888], ["Ga", 0.3333, 0.6667, 0.3888], ["Ga", 0.3333, 0.1667, 0.3888], ["Ga", 0.5, 0.5, 0.3888], ["Ga", 0.6667, 0.8333, 0.3888], ["Ga", 0.5, 0.0, 0.3888], ["Ga", 0.6667, 0.3333, 0.3888], ["Ga", 0.8333, 0.6667, 0.3888], ["Ga", 0.8333, 0.1667, 0.3888], ["N", 0.1667, 0.6667, 0.3747], ["N", 0.3333, 1.0, 0.3747], ["N", 0.1667, 0.1667, 0.3747], ["N", 0.3333, 0.5, 0.3747], ["N", 0.5, 0.8333, 0.3747], ["N", 0.5, 0.3333, 0.3747], ["N", 0.6667, 0.6667, 0.3747], ["N", 0.8333, 1.0, 0.3747], ["N", 0.6667, 0.1667, 0.3747], ["N", 0.8333, 0.5, 0.3747], ["N", 0.0, 0.8333, 0.3747], ["N", 1.0, 0.3333, 0.3747], ["H", 0.3333, 1.0, 0.3523], ["H", 0.1667, 0.1667, 0.3523], ["H", 0.3333, 0.5, 0.3523], ["H", 0.5, 0.8333, 0.3523], ["H", 0.6667, 0.6667, 0.3523], ["H", 0.6667, 0.1667, 0.3523], ["H", 0.8333, 0.5, 0.3523], ["H", 0.0, 0.8333, 0.3523], ["H", 1.0, 0.3333, 0.3523], ["Ga", 0.9918, 0.4978, 0.0002], ["Ga", 0.1633, 0.8361, 0.9991], ["Ga", 0.9928, 0.9999, 0.0067], ["Ga", 0.1615, 0.3319, 0.9973], ["Ga", 0.3237, 0.6661, 0.9996], ["Ga", 0.3272, 0.1692, 0.9973], ["Ga", 0.4944, 0.5018, 0.0001], ["Ga", 0.6584, 0.8318, 0.9964], ["Ga", 0.4955, 0.9995, 0.007], ["Ga", 0.6574, 0.3361, 1.0], ["Ga", 0.824, 0.666, 0.9975], ["Ga", 0.8273, 0.1613, 0.0001], ["N", 0.1578, 0.6674, 0.014], ["N", 0.329, 0.003, 0.0139], ["N", 0.1614, 0.1665, 0.014], ["N", 0.3262, 0.4999, 0.0137], ["N", 0.4923, 0.8311, 0.0144], ["N", 0.4908, 0.3332, 0.0146], ["N", 0.6615, 0.6678, 0.0136], ["N", 0.8242, 0.9947, 0.0152], ["N", 0.6624, 0.1692, 0.0138], ["N", 0.827, 0.5013, 0.0136], ["N", 0.9942, 0.8319, 0.0132], ["N", 0.9947, 0.3322, 0.014], ["Ga", 0.1655, 0.6663, 0.0567], ["Ga", 0.3313, 0.0008, 0.0574], ["Ga", 0.1679, 0.1689, 0.0572], ["Ga", 0.3324, 0.4996, 0.0564], ["Ga", 0.4994, 0.831, 0.0574], ["Ga", 0.4987, 0.3337, 0.0568], ["Ga", 0.6662, 0.6668, 0.0562], ["Ga", 0.8305, 0.9988, 0.0578], ["Ga", 0.6679, 0.169, 0.0575], ["Ga", 0.8329, 0.5007, 0.0565], ["Ga", 0.9987, 0.831, 0.0571], ["Ga", 0.0005, 0.3338, 0.0566], ["N", 0.0, 0.5, 0.0712], ["N", 0.1667, 0.8333, 0.0712], ["N", 0.0, 0.0, 0.0712], ["N", 0.1667, 0.3333, 0.0712], ["N", 0.3333, 0.6667, 0.0712], ["N", 0.3333, 0.1667, 0.0712], ["N", 0.5, 0.5, 0.0712], ["N", 0.6667, 0.8333, 0.0712], ["N", 0.5, 0.0, 0.0712], ["N", 0.6667, 0.3333, 0.0712], ["N", 0.8333, 0.6667, 0.0712], ["N", 0.8333, 0.1667, 0.0712], ["Ga", 0.0, 0.5, 0.1143], ["Ga", 0.1667, 0.8333, 0.1143], ["Ga", 0.0, 0.0, 0.1143], ["Ga", 0.1667, 0.3333, 0.1143], ["Ga", 0.3333, 0.6667, 0.1143], ["Ga", 0.3333, 0.1667, 0.1143], ["Ga", 0.5, 0.5, 0.1143], ["Ga", 0.6667, 0.8333, 0.1143], ["Ga", 0.5, 0.0, 0.1143], ["Ga", 0.6667, 0.3333, 0.1143], ["Ga", 0.8333, 0.6667, 0.1143], ["Ga", 0.8333, 0.1667, 0.1143], ["N", 0.1667, 0.6667, 0.1284], ["N", 0.3333, 1.0, 0.1284], ["N", 0.1667, 0.1667, 0.1284], ["N", 0.3333, 0.5, 0.1284], ["N", 0.5, 0.8333, 0.1284], ["N", 0.5, 0.3333, 0.1284], ["N", 0.6667, 0.6667, 0.1284], ["N", 0.8333, 1.0, 0.1284], ["N", 0.6667, 0.1667, 0.1284], ["N", 0.8333, 0.5, 0.1284], ["N", 0.0, 0.8333, 0.1284], ["N", 1.0, 0.3333, 0.1284], ["Ga", 0.1667, 0.6667, 0.1715], ["Ga", 0.3333, 1.0, 0.1715], ["Ga", 0.1667, 0.1667, 0.1715], ["Ga", 0.3333, 0.5, 0.1715], ["Ga", 0.5, 0.8333, 0.1715], ["Ga", 0.5, 0.3333, 0.1715], ["Ga", 0.6667, 0.6667, 0.1715], ["Ga", 0.8333, 1.0, 0.1715], ["Ga", 0.6667, 0.1667, 0.1715], ["Ga", 0.8333, 0.5, 0.1715], ["Ga", 0.0, 0.8333, 0.1715], ["Ga", 1.0, 0.3333, 0.1715], ["N", 0.0, 0.5, 0.1856], ["N", 0.1667, 0.8333, 0.1856], ["N", 0.0, 0.0, 0.1856], ["N", 0.1667, 0.3333, 0.1856], ["N", 0.3333, 0.6667, 0.1856], ["N", 0.3333, 0.1667, 0.1856], ["N", 0.5, 0.5, 0.1856], ["N", 0.6667, 0.8333, 0.1856], ["N", 0.5, 0.0, 0.1856], ["N", 0.6667, 0.3333, 0.1856], ["N", 0.8333, 0.6667, 0.1856], ["N", 0.8333, 0.1667, 0.1856], ["Ga", 0.0, 0.5, 0.2286], ["Ga", 0.1667, 0.8333, 0.2286], ["Ga", 0.0, 0.0, 0.2286], ["Ga", 0.1667, 0.3333, 0.2286], ["Ga", 0.3333, 0.6667, 0.2286], ["Ga", 0.3333, 0.1667, 0.2286], ["Ga", 0.5, 0.5, 0.2286], ["Ga", 0.6667, 0.8333, 0.2286], ["Ga", 0.5, 0.0, 0.2286], ["Ga", 0.6667, 0.3333, 0.2286], ["Ga", 0.8333, 0.6667, 0.2286], ["Ga", 0.8333, 0.1667, 0.2286], ["N", 0.1667, 0.6667, 0.2427], ["N", 0.3333, 1.0, 0.2427], ["N", 0.1667, 0.1667, 0.2427], ["N", 0.3333, 0.5, 0.2427], ["N", 0.5, 0.8333, 0.2427], ["N", 0.5, 0.3333, 0.2427], ["N", 0.6667, 0.6667, 0.2427], ["N", 0.8333, 1.0, 0.2427], ["N", 0.6667, 0.1667, 0.2427], ["N", 0.8333, 0.5, 0.2427], ["N", 0.0, 0.8333, 0.2427], ["N", 1.0, 0.3333, 0.2427], ["H", 0.3333, 1.0, 0.2652], ["H", 0.1667, 0.1667, 0.2652], ["H", 0.3333, 0.5, 0.2652], ["H", 0.5, 0.8333, 0.2652], ["H", 0.6667, 0.6667, 0.2652], ["H", 0.6667, 0.1667, 0.2652], ["H", 0.8333, 0.5, 0.2652], ["H", 0.0, 0.8333, 0.2652], ["H", 1.0, 0.3333, 0.2652], ["O", 0.4611, 0.1319, 0.8579], ["O", 0.6197, 0.039, 0.8969], ["O", 0.51, 0.1701, 0.7081], ["Ti", 0.9196, 0.3586, 0.7892], ["Sc", 0.6583, 0.687, 0.9321], ["Ti", 0.925, 0.0727, 0.8055], ["O", 0.5107, 0.7458, 0.758], ["O", 0.1955, 0.6587, 0.7571], ["Sc", 0.3863, 0.8255, 0.7536], ["O", 0.004, 0.5214, 0.6575], ["O", 0.6427, 0.6562, 0.8562], ["O", 0.774, 0.8621, 0.9035], ["Sc", 0.5052, 0.1908, 0.7568], ["Sc", 0.1335, 0.8441, 0.8668], ["N", 0.4137, 0.3343, 0.8325], ["O", 0.9966, 0.9702, 0.7888], ["O", 0.6873, 0.3386, 0.6585], ["Sc", 0.8555, 0.5627, 0.8505], ["Ti", 0.2758, 0.1484, 0.8569], ["N", 0.3244, 0.1764, 0.9563], ["O", 0.9186, 0.7597, 0.8677], ["O", 0.3059, 0.8205, 0.8512], ["O", 0.9658, 0.5883, 0.9034], ["N", 0.3222, 0.3293, 0.7065], ["Sc", 0.5098, 0.3373, 0.6854], ["O", 0.0079, 0.6538, 0.7062], ["O", 0.6349, 0.4999, 0.912], ["Sc", 0.725, 0.9907, 0.9275], ["Sc", 0.0357, 0.5174, 0.7345], ["Sc", 0.8157, 0.1773, 0.7384], ["O", 0.8379, 0.6438, 0.6577], ["O", 0.0264, 0.0336, 0.657], ["O", 0.6938, 0.3588, 0.8632], ["Ti", 0.4727, 0.3289, 0.9379], ["N", 0.1486, 0.3291, 0.9559], ["O", 0.9906, 0.2586, 0.9066], ["Sc", 0.1419, 0.6759, 0.9362], ["Sc", 0.1836, 0.6693, 0.6796], ["Sc", 0.3487, 0.4991, 0.6788], ["N", 0.7011, 0.008, 0.7087], ["O", 0.6364, 0.3556, 0.9606], ["N", 0.8316, 0.1445, 0.9597], ["Sc", 0.7164, 0.8522, 0.7468], ["Ti", 0.5693, 0.3092, 0.8308], ["Sc", 0.3215, 0.5144, 0.9368], ["N", 0.86, 0.2127, 0.8149], ["O", 0.2494, 0.818, 0.9049], ["N", 0.7875, 0.0288, 0.773], ["O", 0.9755, 0.4831, 0.9587], ["Ti", 0.174, 0.3462, 0.7299], ["N", 0.5197, 0.4985, 0.6593], ["N", 0.194, 0.0423, 0.8929], ["O", 0.827, 0.1508, 0.6571], ["Ti", 0.6191, 0.1961, 0.89], ["Ti", 0.8422, 0.4952, 0.6818], ["O", 0.7954, 0.3221, 0.9117], ["O", 0.4638, 0.647, 0.9044], ["Sc", 0.3316, 0.6958, 0.8816], ["O", 0.9443, 0.5488, 0.7737], ["O", 0.6979, 0.5012, 0.7042], ["O", 0.0392, 0.1724, 0.7079], ["O", 0.5153, 0.0031, 0.6596], ["Ti", 0.9783, 0.4289, 0.8938], ["Ti", 0.3146, 0.2951, 0.7914], ["O", 0.8424, 0.351, 0.7062], ["Sc", 0.6853, 0.1691, 0.6817], ["Ti", 0.3971, 0.9715, 0.8276], ["Ti", 0.1815, 0.1782, 0.6824], ["Sc", 0.6883, 0.6622, 0.6813], ["O", 0.4822, 0.5017, 0.9591], ["O", 0.5293, 0.3896, 0.7659], ["O", 0.0337, 0.6886, 0.8279], ["O", 0.1109, 0.4992, 0.8063], ["O", 0.1741, 0.5376, 0.9079], ["O", 0.8117, 0.6626, 0.9571], ["Ti", 0.7925, 0.8196, 0.8649], ["Ti", 0.6727, 0.0949, 0.794], ["O", 0.3488, 0.6704, 0.6579], ["Ti", 0.9731, 0.3046, 0.9453], ["O", 0.3446, 0.1663, 0.6596], ["O", 0.8593, 0.8455, 0.7107], ["O", 0.9832, 0.4364, 0.856], ["O", 0.4884, 0.1857, 0.9152], ["Sc", 0.4608, 0.5042, 0.8723], ["O", 0.072, 0.8384, 0.754], ["N", 0.641, 0.8322, 0.9565], ["O", 0.7269, 0.482, 0.8152], ["O", 0.1675, 0.2419, 0.8655], ["O", 0.529, 0.6643, 0.7055], ["O", 0.1979, 0.3227, 0.6561], ["O", 0.3114, 0.5396, 0.8549], ["O", 0.5535, 0.9622, 0.8214], ["Sc", 0.7365, 0.5135, 0.772], ["O", 0.2059, 0.8372, 0.6578], ["O", 0.5294, 0.169, 0.8039], ["O", 0.533, 0.0242, 0.7602], ["N", 0.1863, 0.4931, 0.7092], ["O", 0.1707, 0.9965, 0.7029], ["O", 0.1767, 0.8492, 0.959], ["Sc", 0.4949, 0.5577, 0.747], ["O", 0.2763, 0.8635, 0.7929], ["Ti", 0.1171, 0.659, 0.795], ["Sc", 0.2946, 0.0077, 0.9267], ["Sc", 0.1341, 0.3766, 0.839], ["Ti", 0.0235, 0.8361, 0.7175], ["O", 0.3544, 0.8355, 0.7071], ["Sc", 0.1539, 0.207, 0.9088], ["Ti", 0.1591, 0.9681, 0.7885], ["O", 0.6901, 0.8371, 0.659], ["O", 0.7014, 0.6652, 0.7586], ["O", 0.8488, 0.9618, 0.838], ["O", 0.3542, 0.3648, 0.9093], ["O", 0.0085, 0.3312, 0.7544], ["O", 0.2926, 0.6551, 0.9599], ["Sc", 0.7907, 0.495, 0.9325], ["Sc", 0.8632, 0.0153, 0.682], ["N", 0.2081, 0.9993, 0.8318], ["Sc", 0.5286, 0.8404, 0.6862], ["Sc", 0.3451, 0.9996, 0.6849], ["O", 0.1338, 0.2407, 0.8068], ["N", 0.2914, 0.137, 0.7727], ["O", 0.3015, 0.4179, 0.7636], ["N", 0.7459, 0.2794, 0.7684]]}, "definitions": "The barrier for holes is the channel's valence edge less the insulator's, and that for electrons is the insulator's conduction edge less the channel's. By our own rule, the glass's valence edge passes over one filled level for every 20 anions, which in oxides usually puts it 0.2 to 0.7 eV under the highest, and with nitrogen can put it further. Its conduction edge passes over up to as many empty levels that are spread over fewer than ten atoms.", "run_times": ["r²SCAN and HSE06 on the channel's crystal (4 atoms): 11 s on 16 vCPUs (Intel Xeon).", "melt, quench and vibrations of the glass with PET-MAD, 6 runs (107 atoms): 1,372 to 1,463 s each on 4 vCPUs (Intel Xeon).", "r²SCAN relaxation of the glass in the DFT code, 6 runs (107 atoms): 263 to 483 s each on 16 vCPUs (AMD EPYC, Intel Xeon).", "levels of the glass in the DFT code, once with HSE06 and twice with dielectric-dependent PBE0, 6 runs (107 atoms): 441 to 778 s each on 16 vCPUs (Intel Xeon).", "melt and quench of the insulator on the channel with PET-MAD, 10 runs (291 atoms): 574 to 1,604 s each on 16 vCPUs (AMD EPYC, Intel Xeon).", "r²SCAN relaxation of the stack in the DFT code, 10 runs (381 atoms): 339 to 1,363 s each on 16 vCPUs (Intel Xeon)."]}